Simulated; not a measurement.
{"formula": "Ba2Cu2NiF12", "space_group": "P-1", "property": "phonon spectrum", "method": {"name": "harmonic phonons by finite displacements in r²SCAN+U", "program": "The DFT code for the forces and phonopy 4.13 for the interpolation, with our own scripts for the force constants and sums", "known_error": "In our tests of r²SCAN on magnetic insulators, mostly with a U, the highest optical frequency at Γ, without any longitudinal shift, was typically 1% from the measured one and at worst 35% (17 crystals), and the entropy, which lacks the spins' part, up to 22% too low (4)."}, "notes": ["The force constants are from frozen waves at 8 distinct wavevectors, on a superlattice that is at least 10 Å across.", "The LO–TO splitting is from Born charges and ε∞ found by perturbation theory with PBEsol+U, on the crystal as relaxed in PBEsol+U, with a U of 7 eV on Cu and 6.2 eV on Ni, so the longitudinal modes and the highest frequency are less sure than the rest.", "The optical frequencies at Γ are without the shift of the longitudinal modes.", "The sums over the modes are given whether or not the crystal survives to each temperature, and leave out anharmonicity, thermal expansion and the spins' part.", "The forces are those of its calculated ferrimagnetic order at 0 K.", "An instability between the calculated wavevectors could be missed, as could a weak one to a uniform strain.", "The Debye temperature is that of a Debye spectrum with the same mean frequency, and can lie far from the usual one, which rests on the sound waves.", "The dispersion's lines are in the reciprocal axes of the conventional cell, and run from Γ up to the wave that doubles the primitive cell. A point with * is interpolated, which is least sure for the lowest branches, and can make a real mode imaginary. At ζ = 0 the longitudinal modes have their shift for that direction.", "Wavevectors q are in the reciprocal axes of the conventional cell.", "The remaining notes are on the crystal's structure and ground state.", "r²SCAN+U can choose the wrong magnetic order, or give one to a crystal that really has none."], "caution": "The crystal's structure or ground state is in some doubt; see the notes after the results.", "structure": {"cell": {"a": 5.253, "b": 6.838, "c": 7.458, "alpha": 63.53, "beta": 70.82, "gamma": 73.84}, "sites": [["Ba", "2i", 0.2061, 0.2951, 0.251], ["Cu", "2i", 0.4381, 0.7214, 0.3414], ["Ni", "1a", 0, 0, 0], ["F", "2i", 0.0543, 0.7105, -0.0007], ["F", "2i", 0.1106, 0.8832, 0.2656], ["F", "2i", 0.2537, 0.4665, 0.5414], ["F", "2i", 0.3267, 0.84, 0.5426], ["F", "2i", 0.3798, 0.0358, 0.8364], ["F", "2i", 0.4737, 0.4043, 0.851]], "relaxed_in": "r²SCAN+U (U = 2.4 eV on Ni)", "starting_structure": "a guess, made by putting other elements into another crystal's structure, and relaxing or resizing it with learned potentials"}, "values": {"has_imaginary_modes": false, "highest_frequency_cm-1": 568, "optical_frequencies_at_gamma_cm-1": [79, 84, 85, 87, 99, 114, 122, 127, 127, 143, 144, 162, 167, 177, 180, 186, 192, 198, 202, 212, 224, 240, 251, 253, 260, 260, 273, 289, 294, 304, 317, 321, 331, 339, 349, 356, 376, 383, 399, 452, 463, 471, 475, 499, 510, 513, 525, 531], "highest_longitudinal_frequency_at_gamma_cm-1": 556, "frequencies_at_zone_boundary_cm-1": {"q = (1/2, 1/2, 1/2)": [49, 66, 73, 84, 91, 95, 96, 109, 116, 126, 130, 135, 144, 144, 159, 162, 170, 172, 175, 188, 210, 217, 224, 230, 233, 245, 256, 257, 265, 273, 286, 292, 298, 305, 316, 335, 339, 352, 354, 366, 389, 400, 451, 455, 483, 484, 499, 502, 513, 527, 543], "q = (0, 0, 1/2)": [49, 61, 61, 72, 74, 87, 101, 104, 109, 116, 118, 131, 141, 143, 161, 168, 171, 175, 184, 191, 199, 205, 212, 228, 236, 249, 253, 263, 276, 286, 288, 295, 307, 310, 317, 331, 349, 361, 366, 366, 381, 404, 455, 462, 477, 484, 495, 502, 521, 535, 546], "q = (0, 1/2, 0)": [52, 58, 60, 73, 82, 89, 98, 103, 110, 115, 129, 132, 134, 137, 157, 162, 172, 172, 190, 199, 200, 206, 211, 223, 240, 252, 257, 260, 268, 288, 290, 295, 300, 302, 328, 329, 332, 346, 366, 366, 392, 407, 460, 473, 482, 488, 496, 501, 522, 538, 540], "q = (1/2, 0, 1/2)": [54, 64, 69, 80, 82, 96, 102, 106, 116, 123, 130, 133, 139, 142, 160, 162, 172, 176, 184, 198, 202, 211, 221, 224, 230, 240, 249, 259, 274, 276, 290, 297, 303, 310, 326, 332, 336, 340, 368, 378, 381, 415, 450, 456, 460, 486, 501, 506, 516, 525, 534], "q = (1/2, 1/2, 0)": [56, 60, 78, 83, 87, 97, 105, 106, 109, 119, 121, 135, 144, 154, 162, 162, 172, 175, 180, 197, 202, 212, 223, 226, 233, 235, 252, 257, 275, 283, 290, 290, 303, 309, 322, 327, 338, 341, 352, 366, 380, 409, 453, 455, 482, 486, 502, 506, 514, 530, 532], "q = (0, 1/2, 1/2)": [56, 60, 63, 65, 77, 85, 106, 110, 117, 122, 126, 128, 131, 148, 155, 158, 169, 177, 187, 190, 202, 204, 222, 232, 246, 250, 252, 255, 263, 278, 288, 298, 302, 304, 322, 333, 344, 346, 364, 372, 384, 404, 450, 474, 475, 476, 499, 512, 516, 519, 568], "q = (1/2, 0, 0)": [65, 73, 75, 81, 84, 93, 111, 115, 116, 119, 126, 136, 144, 144, 153, 157, 168, 169, 177, 184, 206, 211, 226, 227, 235, 247, 252, 263, 268, 273, 290, 297, 298, 306, 316, 339, 345, 352, 361, 373, 393, 403, 454, 454, 464, 483, 500, 503, 521, 529, 529]}, "dispersion_cm-1": {"(ζ, 0, 0)": {"ζ = 0": [0, 0, 0, 79, 85, 87, 99, 103, 114, 122, 127, 131, 143, 145, 162, 168, 177, 183, 186, 192, 198, 202, 217, 225, 241, 253, 253, 260, 265, 273, 293, 294, 304, 320, 323, 331, 339, 350, 357, 376, 391, 399, 453, 463, 471, 475, 505, 510, 514, 528, 531], "ζ = 1/4*": [41, 45, 62, 79, 86, 92, 96, 104, 121, 125, 128, 136, 141, 142, 154, 161, 174, 178, 183, 190, 202, 203, 221, 230, 241, 245, 252, 262, 268, 273, 289, 292, 307, 309, 321, 336, 346, 349, 358, 375, 389, 404, 449, 461, 468, 478, 502, 508, 518, 528, 530], "ζ = 1/2": [65, 73, 75, 81, 84, 93, 111, 115, 116, 119, 126, 136, 144, 144, 153, 157, 168, 169, 177, 184, 206, 211, 226, 227, 235, 247, 252, 263, 268, 273, 290, 297, 298, 306, 316, 339, 345, 352, 361, 373, 393, 403, 454, 454, 464, 483, 500, 503, 521, 529, 529]}, "(0, ζ, 0)": {"ζ = 0": [0, 0, 0, 79, 84, 85, 91, 99, 114, 126, 127, 139, 143, 144, 162, 168, 177, 182, 186, 192, 198, 202, 212, 226, 241, 253, 260, 260, 262, 273, 289, 294, 304, 319, 323, 331, 339, 352, 376, 379, 384, 399, 459, 471, 475, 483, 500, 510, 515, 531, 537], "ζ = 1/4*": [31, 35, 63, 73, 80, 84, 93, 99, 114, 119, 127, 133, 140, 145, 154, 171, 173, 176, 190, 194, 199, 202, 215, 224, 242, 249, 256, 261, 269, 280, 290, 294, 301, 311, 326, 334, 335, 348, 362, 376, 389, 405, 460, 472, 478, 486, 498, 505, 520, 534, 539], "ζ = 1/2": [52, 58, 60, 73, 82, 89, 98, 103, 110, 115, 129, 132, 134, 137, 157, 162, 172, 172, 190, 199, 200, 206, 211, 223, 240, 252, 257, 260, 268, 288, 290, 295, 300, 302, 328, 329, 332, 346, 366, 366, 392, 407, 460, 473, 482, 488, 496, 501, 522, 538, 540]}, "(0, 0, ζ)": {"ζ = 0": [0, 0, 0, 79, 84, 85, 99, 99, 114, 122, 127, 130, 143, 145, 162, 168, 177, 181, 186, 192, 198, 202, 212, 227, 241, 253, 260, 260, 267, 273, 290, 294, 304, 319, 326, 331, 339, 355, 376, 379, 384, 399, 455, 464, 471, 475, 500, 510, 518, 531, 536], "ζ = 1/4*": [30, 36, 48, 76, 79, 86, 97, 102, 114, 119, 123, 135, 139, 144, 159, 167, 175, 177, 184, 194, 199, 204, 211, 226, 243, 245, 256, 264, 272, 280, 288, 296, 300, 317, 326, 332, 336, 361, 369, 375, 381, 403, 455, 463, 475, 479, 498, 504, 521, 533, 541], "ζ = 1/2": [49, 61, 61, 72, 74, 87, 101, 104, 109, 116, 118, 131, 141, 143, 161, 168, 171, 175, 184, 191, 199, 205, 212, 228, 236, 249, 253, 263, 276, 286, 288, 295, 307, 310, 317, 331, 349, 361, 366, 366, 381, 404, 455, 462, 477, 484, 495, 502, 521, 535, 546]}}, "density_of_states": {"bin_width_cm-1": 40, "percent_of_modes": [1, 7, 11, 11, 10, 9, 10, 9, 8, 5, 2, 6, 7, 4, 0]}, "mean_frequency_cm-1": 262, "mean_frequency_by_element_cm-1": {"Ba": 91, "Cu": 281, "Ni": 252, "F": 289}, "debye_temperature_of_the_mean_frequency_K": 503, "widest_gap_cm-1": 33, "branch_groups": [{"branches": 42, "range_cm-1": [0, 415], "kinetic_energy_percent": {"F": 69, "Ba": 14, "Cu": 10}}, {"branches": 9, "range_cm-1": [448, 568], "kinetic_energy_percent": {"F": 78, "Cu": 18}}], "zero_point_energy_meV_per_atom": 48.8, "vibrational_free_energy_meV_per_atom": {"50 K": 48, "100 K": 46, "200 K": 33, "298 K": 11, "600 K": -96, "1000 K": -295}, "vibrational_entropy_J_per_K_mol_atoms": {"50 K": 2.2, "100 K": 7.3, "200 K": 17.4, "298 K": 25.4, "600 K": 41.4, "1000 K": 53.8}, "isochoric_heat_capacity_J_per_K_mol_atoms": {"50 K": 4.4, "100 K": 10.8, "200 K": 18.3, "298 K": 21.4, "600 K": 23.9, "1000 K": 24.6}, "isochoric_specific_heat_at_298_K_J_per_g_K": 0.527, "mean_on_site_force_constant_N_per_m": {"Ba": 80, "Cu": 394, "Ni": 273, "F": 112}, "rms_displacement_along_one_axis_at_298_K_Å": {"Ba": 0.101, "Cu": 0.081, "Ni": 0.081, "F": 0.111}, "rms_displacement_along_one_axis_at_0_K_Å": {"Ba": 0.04, "Cu": 0.039, "Ni": 0.04, "F": 0.063}, "rms_displacement_by_axis_at_298_K_Å": {"Ba": {"a": 0.111, "b": 0.09, "c": 0.1}, "Cu": {"a": 0.082, "b": 0.081, "c": 0.084}, "Ni": {"a": 0.08, "b": 0.079, "c": 0.086}, "F": {"a": 0.114, "b": 0.107, "c": 0.112}}}, "ground_state": {"method": "r²SCAN+U", "program": "dft", "energy_above_hull_meV_per_atom": 0, "magnetic_order": "ferrimagnetic", "kind_of_order_is_decided_in_this_method": false}, "notes_on_the_results": {"notes": ["The zone's boundary is listed only where a wave doubles the cell. The softest mode there has 59% of its kinetic energy on Ba, 25% on F and 16% on Cu. Ba moves furthest.", "The remaining notes are on the crystal's structure and ground state.", "The magnetic order is undecided, since the lowest states are too close to rank with confidence.", "The gap depends on the order: in r²SCAN+U and on the same k-points, another state, with opposed spins and no net moment, has a gap that is 0.08 eV wider.", "The crystal has moments on Cu, which has no U, and in our tests on such compounds the gap in r²SCAN+U was typically a third of HSE06's."]}, "run_times": {"this_property": ["r²SCAN+U single point, 244 runs (spin-polarised): from 39 s (17 atoms, 288 k-points) to 7.1 min (34 atoms, 144 k-points) on 16 vCPUs, summing to 12 h.", "PBEsol+U single point, 8 runs (17 atoms, spin-polarised): from 11 s (36 k-points, light settings) to 47 s (45 k-points) on 4 vCPUs (AMD EPYC), summing to 3.4 min.", "PBEsol+U single point, 2 runs (17 atoms, spin-polarised): 24 s (175 k-points) and 35 s (256 k-points) on 16 vCPUs (AMD EPYC).", "PBEsol+U search for the lowest filling of the orbitals, 2 runs (17 atoms, 12 k-points, spin-polarised, light settings): 12 to 16 s each on 4 vCPUs (AMD EPYC).", "PBEsol+U relaxation (17 atoms, 96 k-points, spin-polarised, 6 steps): 27 s on 16 vCPUs (AMD EPYC).", "PBEsol+U single point with band energies, 2 runs (17 atoms, 175 k-points, spin-polarised): 25 s (bands at 36 k-points) and 47 s (bands at 318 k-points) on 16 vCPUs (AMD EPYC).", "PBEsol+U DFPT permittivity and Born charges with their ground state (17 atoms, 175 k-points, further k-points of its own for the field's response, spin-polarised): 5.3 min on 16 vCPUs (Intel Xeon).", "phonopy, phonon spectrum and thermal properties from given force constants (17 atoms): 9 s on 4 vCPUs (AMD EPYC).", "phonopy, phonon density of states from given force constants (17 atoms): 5 s on 4 vCPUs (AMD EPYC).", "phonopy, phonon dispersion from given force constants (17 atoms): 1 s on 4 vCPUs (AMD EPYC).", "Together these used 199 vCPU-hours."]}}